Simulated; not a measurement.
{"formula": "Rb3Y2AcSe6", "space_group": "C2/m", "property": "Bader charges", "method": {"name": "r²SCAN+rVV10, with Bader's analysis of the density", "program": "our DFT code", "known_error": "In our tests on over 100 crystals, our DFT code's and VASP's mean charges of an element differed by 0.01 e in the median, and by about 0.3 e at most, in perchlorates, where our DFT code's match a calculation with all the electrons."}, "notes": ["A Bader charge is not an oxidation state: in a salt it's usually smaller, and in an alloy it also counts how the atoms share the space.", "Our own script averages the atoms' charges, and gives any maximum of the density on a bond between two like atoms of a non-metal or metalloid to those atoms.", "The values leave out spin–orbit coupling.", "The remaining notes are on the crystal's structure and ground state.", "The gap in r²SCAN+rVV10 is typically 20 to 30% too narrow, by our tests.", "With spin–orbit coupling a gap in r²SCAN+rVV10 is usually too narrow, so it needn't be nearer the real one than the gap without."], "values": {"mean_charges_e": {"Rb": 0.79, "Y": 1.99, "Ac": 2.0, "Se": -1.39}, "mean_basin_volumes_Å3": {"Rb": 28.8, "Y": 15.7, "Ac": 25.6, "Se": 40.3}}, "structure": {"cell": {"a": 7.499, "b": 12.99, "c": 8.294, "beta": 107.61}, "sites": [["Rb", "2a", 0, 0, 0], ["Rb", "4g", 0, 0.3372, 0], ["Y", "4h", 0, 0.167, 0.5], ["Ac", "2d", 0, 0.5, 0.5], ["Se", "4i", 0.2147, 0, 0.7007], ["Se", "8j", 0.2437, 0.3237, 0.7019]], "relaxed_in": "r²SCAN+rVV10", "starting_structure": "a calculated one from the Alexandria database"}, "ground_state": {"method": "r²SCAN+rVV10", "program": "our DFT code", "energy_above_hull_meV_per_atom": 14, "magnetic_order": "none"}, "run_times": {"this_property": ["Our DFT code, r²SCAN+rVV10 single point with Bader charges (12 atoms, 100 k-points): 19 s on 16 vCPUs (Intel Xeon)."]}}